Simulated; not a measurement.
{"formula": "BaSnS2", "space_group": "Pnma", "property": "spin–orbit splittings at the band edges", "method": {"name": "r²SCAN with spin–orbit coupling", "program": "dft", "known_error": "In our tests on 11 semiconductors with no atom heavier than tellurium, r²SCAN's split-off energies were typically 5% under the measured ones (in Carrier and Wei, arXiv:cond-mat/0403409), while its gaps are usually too narrow, and its spin splittings have had only one test against measurement (Sakano et al., arXiv:1205.3005)."}, "notes": ["The bands, and so the gap, were made self-consistent with spin–orbit coupling, with no atom moved.", "The crystal has an inversion, which with time reversal keeps every level twofold, so no band's spins are split.", "Coordinates of k are in the reciprocal axes of the conventional cell.", "The remaining notes are on the crystal's structure and ground state.", "The gap in r²SCAN+rVV10 is typically 20 to 30% too narrow, by our tests."], "structure": {"cell": {"a": 8.199, "b": 4.01, "c": 14.513}, "sites": [["Ba", "4c", 0.0901, 0.25, 0.1574], ["Sn", "4c", 0.3515, 0.25, 0.9146], ["S", "4c", 0.1782, 0.25, 0.7694], ["S", "4c", 0.3087, 0.25, 0.4929]], "relaxed_in": "r²SCAN+rVV10", "starting_structure": "a calculated one from the Open Quantum Materials Database"}, "values": {"r²SCAN_gap_without_the_coupling_eV": 1.57, "r²SCAN_gap_with_the_coupling_eV": 1.56, "valence_top_at": "Γ", "conduction_bottom_at": "near k = (0.48, 0, 0.01)", "valence_spin_splitting_meV": 0, "valence_spin_splitting_coefficient_α_eV_Å": 0, "conduction_spin_splitting_meV": 0, "conduction_spin_splitting_coefficient_α_eV_Å": 0}, "measured": ["Measured on BaSnS2 (monoclinic, P21/c): band gap 2.4 eV."], "ground_state": {"method": "r²SCAN+rVV10", "program": "dft", "energy_above_hull_meV_per_atom": 59, "magnetic_order": "none"}, "notes_on_the_results": {"notes": ["Without the coupling, neither edge is a threefold level that lies clear of the other bands, so no split-off energy is given.", "The remaining notes are on the crystal's structure and ground state.", "The crystal lies 59 meV per atom above another structure of this formula, a measured one (COD 2106986) in space group P2_1/c."]}, "run_times": {"this_property": ["r²SCAN single point, 2 runs (16 atoms): 9 s (24 k-points) and 22 s (84 k-points) on 4 vCPUs (Intel Xeon).", "r²SCAN single point with band energies (16 atoms, 24 k-points, bands at 45 k-points): 8 s on 16 vCPUs (AMD EPYC).", "r²SCAN single point with band energies (16 atoms, 24 k-points, bands at 8 k-points): 14 s on 4 vCPUs (Intel Xeon).", "r²SCAN+SOC single point with band energies (16 atoms, 24 k-points, with a search for the band edges over many further k-points): 22 s on 16 vCPUs (AMD EPYC).", "Together these used 11 vCPU-minutes."]}}